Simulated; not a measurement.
{"formula": "NaCdVO4", "space_group": "Cmcm", "property": "effective masses", "method": {"name": "r²SCAN without spin–orbit coupling or phonons, as the bare bands' conductivity masses, averaged over each edge's carriers at 300 K", "program": "The DFT code and BoltzTraP2 26.3.1", "known_error": "We have no test on bands as narrow as its holes', whose masses depend strongly on the functional, and whose real carriers often hop as small polarons, while in our tests the electrons' masses of 12 semiconductors were 8% off HSE06's."}, "notes": ["A carrier's mass is the harmonic mean over directions.", "The distance to the next band is the least at one k-point, among the states within 0.1 eV of the edge.", "Coordinates of k are in the reciprocal axes of the conventional cell.", "The remaining notes are on the crystal's structure and ground state.", "In a chromate or an alkali metal's vanadate, the gap in r²SCAN can be too wide, as four were by 15 to 23% in our tests."], "caution": "The crystal's structure or ground state is in some doubt; see the notes after the results.", "structure": {"cell": {"a": 6.035, "b": 9.282, "c": 6.791}, "sites": [["Na", "4a", 0, 0, 0], ["Cd", "4c", 0, 0.3205, 0.25], ["V", "4c", 0, 0.6402, 0.25], ["O", "8f", 0, 0.2508, 0.5458], ["O", "8g", 0.2263, 0.5294, 0.25]], "relaxed_in": "r²SCAN", "starting_structure": "a calculated one from the Materials Project"}, "values": {"electron_mass_mₑ": 1.4, "electron_masses_by_direction_mₑ": {"along c": 0.98, "along a": 1.6, "along b": 1.9}, "electron_density_of_states_mass_mₑ": 2.1, "effective_density_of_conduction_states_at_300_K_per_cm3": 7.7e+19, "conduction_bottom_at": "near k = (0, 0.38, 0)", "distance_to_the_next_conduction_band_eV": 0.27, "hole_mass_mₑ": 3.1, "hole_masses_by_direction_mₑ": {"along a": 2.8, "along c": 3.1, "along b": 3.4}, "hole_density_of_states_mass_mₑ": 2.9, "effective_density_of_valence_states_at_300_K_per_cm3": 1.2e+20, "valence_top_at": "zone-boundary point k = (0, 1, 0)", "distance_to_the_next_valence_band_eV": 0.15}, "ground_state": {"method": "r²SCAN", "program": "dft", "energy_above_hull_meV_per_atom": 63, "magnetic_order": "none"}, "notes_on_the_results": {"notes": ["The remaining notes are on the crystal's structure and ground state.", "The crystal lies 63 meV per atom above another structure of this formula, one from the Materials Project in space group Cmcm too but with its atoms arranged differently."]}, "run_times": {"this_property": ["r²SCAN single point with band energies, 3 runs (14 atoms, 48 k-points): from 7 s (bands at 1 k-point) to 12 s (bands at 60 k-points) on 4 vCPUs (AMD EPYC), summing to 28 s.", "r²SCAN single point with band energies, 4 runs (14 atoms, 48 k-points): from 11 s (bands at 142 k-points) to 16 s (bands at 320 k-points) on 16 vCPUs (AMD EPYC), summing to 55 s.", "BoltzTraP2, band interpolation and Boltzmann transport (14 atoms, 8 bands, 419 irreducible k-points): 30 s on 4 vCPUs (AMD EPYC).", "Together these used 19 vCPU-minutes."]}}